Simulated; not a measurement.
{"formula": "ZrFeCoGa", "space_group": "F-43m", "property": "lattice thermal conductivity", "of": {"temperature_K": 300}, "method": {"name": "the phonons' Boltzmann equation with three-phonon, four-phonon and isotope scattering but none by electrons or spins, and wave-like tunnelling between branches, on forces from r²SCAN", "program": "The DFT code, phono3py 4.13 and FourPhonon 1.3, with our own scripts for the force constants", "known_error": "Our test against measurement left out runs that failed such a check."}, "notes": ["The crystal is taken as perfectly ordered, and any mixing of its elements on one kind of site, as in a solid solution, would usually lower the conductivity, and greatly if their masses differ widely.", "The supercells' electrons are smeared by 0.2 eV, which weakens any anomaly that comes from the Fermi surface.", "Wavevectors q are in the reciprocal axes of the conventional cell.", "The remaining notes are on the crystal's structure and ground state.", "r²SCAN puts the magnetic metals Cr, Fe and Co too low in energy beside many of their compounds, so one that has been made can seem unstable, most of all where that element is among its competing phases.", "r²SCAN can give a metal moments that are too large, or that the real one lacks, and can choose the wrong order."], "caution": "Some of these results are doubtful; see the notes after them.", "structure": {"cell": {"a": 6.098}, "sites": [["Zr", "4a", 0, 0, 0], ["Fe", "4c", 0.25, 0.25, 0.25], ["Co", "4d", 0.75, 0.75, 0.75], ["Ga", "4b", 0.5, 0.5, 0.5]], "relaxed_in": "r²SCAN", "starting_structure": "a calculated one from the Open Quantum Materials Database"}, "values": {"conductivity_W_per_m_K": null}, "ground_state": {"method": "r²SCAN", "program": "dft", "energy_above_hull_meV_per_atom": 220, "magnetic_order": "antiferromagnetic"}, "notes_on_the_results": {"notes": ["The conductivity isn't settled, since the fitted force constants miss the cubic forces by 44.6%, where the limit is 25%. That is a failure of the fit, which in a magnet or a metal can come of the electrons changing their state as the atoms move.", "The solution itself came to 7.24 W/(m K), as a mean over directions. That and the figures below may be far off, and count as no values. The force constants were fitted to the forces in 32 randomly displaced supercells, without the long-range forces of Born charges, which need a gap.", "The forces are those of the antiferromagnetic state that was calculated, at 0 K. Its spins then have less symmetry than the crystal, so the fit averages the force constants over their domains, and misses the harmonic forces by 8.4%. Heat that the spins carry is left out, and so is their scattering of phonons. That scattering would lower the lattice's part, above all where the spins are disordered. In r²SCAN the crystal has no gap, or one of under 0.1 eV. Heat that electrons carry, which is most of a good metal's, is left out, and so is their scattering of phonons. In our test, InAs, InSb and black phosphorus, whose calculated gaps are under 0.1 eV, came within 13% of their measured conductivities. Cu, TiC and θ-TaN came within 15% of the lattice's part in published calculations that have that scattering, but W was 4 times as high. Al was about 2 to 3.5 times as high as published even without it. TiN, HfN, TaC and NbC, which were checked for their high values, were 4 to 9 times as high as published lattice parts.", "The heat capacity is 2.74 MJ/(m³ K). In displacements as large as classical thermal motion's, the cubic forces are 15% of the harmonic ones. The strongest bonds set that figure, which says little of a loosely held atom. Over all the modes, most of which carry little heat, the phonons' widths are on average 0.7% of their frequencies. Four-phonon collisions make 13% of the scattering of those that carry the heat.", "Half of the heat is carried by phonons below 110 cm⁻¹, and nine tenths below 188, in a spectrum that reaches 251. Half is carried by free paths of over 12 nm, in modes that hold 6.3% of the heat capacity. Half is carried by phonons that are faster than 2.4 km/s, and half by those that live longer than 5.4 ps. These medians follow whichever modes still carry the heat, so more scattering can raise them.", "By frequency, in steps of 20 cm⁻¹ from zero, the shares of the heat are 3, 10, 6, 10, 14, 15, 9, 12, 9 and 9%, with 4% above 200. By branch, counted from the lowest at each wavevector, the first 6 carry 22, 20, 25, 5, 11 and 5%, and the other 6 together 12%.", "These are the 8 modes with the largest shares of the heat on this mesh of 3,375 wavevectors, each with its number of equivalent wavevectors, its frequency, speed and lifetime, and their joint share: branch 3 at q = (1/15, 1/15, 1/15), ×8, 34 cm⁻¹, 5.3 km/s, 22 ps, 2.6%; branch 3 at q = (1/5, 1/15, 1/15), ×24, 61 cm⁻¹, 5.0 km/s, 8.1 ps, 1.9%; branch 3 at q = (2/15, 0, 0), ×6, 35 cm⁻¹, 4.8 km/s, 21 ps, 1.5%; branch 3 at q = (1/3, 1/5, 1/15), ×48, 107 cm⁻¹, 4.5 km/s, 4.1 ps, 1.4%; branch 1 at q = (1/15, 1/15, 1/15), ×8, 19 cm⁻¹, 3.0 km/s, 34 ps, 1.3%; branch 2 at q = (1/15, 1/15, 1/15), ×8, 19 cm⁻¹, 3.0 km/s, 34 ps, 1.3%; branch 3 at q = (7/15, 1/5, 1/15), ×48, 132 cm⁻¹, 3.7 km/s, 5.0 ps, 1.2%; branch 3 at q = (2/15, 2/15, 0), ×12, 53 cm⁻¹, 5.1 km/s, 8.9 ps, 1.2%. The modes nearest Γ also stand for the longer waves that the mesh misses, so their shares, and those of the lowest frequencies, depend on the mesh.", "It would be 20% higher without four-phonon scattering, 4% higher with one isotope of each element, and 5% lower by relaxation times, which treat every collision as resisting the flow. Tunnelling between modes gives 2% of it, or 0.13 W/(m K), which is left out of the shares of the heat above. Our own correction for the longest sound waves, which phono3py's mesh samples poorly, gives 4% of the conductivity. In grains of 100 nm, whose walls scatter every phonon, it is 6.10 W/(m K), or 84% as much. Of the heat in those grains, tunnelling aside, half is carried below 115 cm⁻¹ and nine tenths below 190, and the lowest three branches carry 64%.", "By the fitted force constants, the lowest optical mode at Γ is 186 cm⁻¹, with 64% of its kinetic energy on Ga and 29% on Co; and the lowest mode of the waves that double the cell, at L, is 110 cm⁻¹, moving the atoms mostly across the wavevector, with 43% of its kinetic energy on Zr, 31% on Co and 26% on Fe. A mode can be low because its atoms are heavy, so these shares needn't show which atom is held most loosely.", "Its harmonic spectrum, by frozen waves, isn't settled, since shifts of the atoms by about 0.003 Å changed the energy or the moments by more than harmonic forces allow. So its stability isn't known, and the same may have spoilt the numbers here.", "The remaining notes are on the crystal's structure and ground state.", "In its magnetic order, a distortion strains the crystal by up to 2.2%, which is averaged out in the structure that is given."]}, "run_times": {"this_property": ["Drawing of randomly displaced supercells: 1 s on 4 vCPUs (AMD EPYC).", "r²SCAN single point, 36 runs (spin-polarised): from 3.6 min (48 atoms, 36 k-points) to 41 min (80 atoms, 24 k-points) on 16 vCPUs, summing to 7.2 h.", "phono3py and FourPhonon, phonon Boltzmann transport with three-phonon scattering and randomly sampled four-phonon processes, after a fit of force constants to given forces (4 atoms, 3,375 three-phonon q-points): 83 s on 16 vCPUs (AMD EPYC).", "Together these used 116 vCPU-hours."]}}